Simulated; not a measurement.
{"formula": "AgAlS2", "space_group": "I-42d", "property": "point defect", "of": {"defect": "Cl on S's site"}, "method": {"name": "r²SCAN supercell at one k-point, searched from several starting structures in PBEsol, corrected for its size, and set against HSE06's band edges", "program": "VASP 6.6.1, with our DFT code for the band edges and the permittivity, and pydefect 0.10.1 for the correction", "known_error": "Twenty donors' levels were 0.15 eV from measured ones on average, but the seven deeper than 0.1 eV were 0.4 off and the worst 1.4; formation energies were 0.5 eV off for Schottky and Frenkel pairs, nearly all in halides, and a like calculation of neutral oxygen vacancies was 0.8 eV off."}, "notes": ["Charges from +1 to −1 were calculated, in a supercell of 48 atoms whose images lie 10.4 Å apart. There, at one mean-value k-point, away from Γ, VASP relaxed nine defect structures with PBEsol, and then, with r²SCAN, the best at each charge that the defect held. A relaxation stops, often at its first step in the second functional, once it is predicted to gain under 4 meV more in the first or 8 meV in the second, and that gain is counted. One that runs out of steps may have up to 50 meV left. The size correction (after Kumagai and Oba) uses a static permittivity of 7.5 to 7.7 by axis.", "The remaining notes are on the crystal's structure and ground state.", "r²SCAN puts Cu's and Ag's filled d levels too high, so such a compound's gap is typically 0.6 to 1.1 eV too narrow, and can close."], "caution": "Some of these results are doubtful; see the notes after them.", "structure": {"cell": {"a": 5.732, "c": 10.34}, "sites": [["Ag", "4a", 0, 0, 0], ["Al", "4b", 0, 0, 0.5], ["S", "8d", 0.2953, 0.25, 0.125]], "relaxed_in": "r²SCAN", "starting_structure": "a measured one from the Crystallography Open Database"}, "values": {"host_band_gap_eV": 3.15, "stable_charges": [1, 0, -1], "transition_levels": [{"charges": "+1/0", "above_valence_band_eV": 2.99, "below_conduction_band_eV": 0.16}, {"charges": "0/-1", "above_valence_band_eV": 3.02, "below_conduction_band_eV": 0.13}], "formation_energy_with_fermi_level_at_valence_band_top_eV": {"+1": -0.61, "0": 2.38, "-1": 5.4}, "formation_energy_with_fermi_level_in_mid_gap_eV": 0.97, "growth_for_these_energies": {"favours_the_defect": "most", "chemical_potentials_from_elements_at_0_K_eV": {"Cl": -1.83, "S": -1.0}, "in_equilibrium_with": ["elemental Ag", "solid AlSCl from OQMD"]}, "unpaired_electrons": {"+1": 0, "0": 1, "-1": 0}, "capture_of_a_carrier": {"charge_before": 0, "captures": "hole", "zero_phonon_line_eV": 2.99, "relaxation_energy_eV": 0.87, "mean_phonon_energy_meV": 22, "huang_rhys_factor": 39.3, "classical_barrier_to_nonradiative_capture_eV": 1.28, "emission_peak_if_radiative_eV": 2.12, "emission_width_at_300_K_eV": 0.52}}, "ground_state": {"method": "r²SCAN", "program": "our DFT code", "energy_above_hull_meV_per_atom": 0, "magnetic_order": "none"}, "notes_on_the_results": {"notes": ["Aligned by the mean electrostatic potential, HSE06's valence-band top lies 0.56 eV below r²SCAN's, and its conduction-band bottom 0.11 eV above r²SCAN's, whose gap is 2.48 eV with the supercell's settings. Unless it is said below, a deep level stays put while those edges move, so its depth changes by that edge's shift.", "At a charge of +1, it has 2 Al at 2.32 Å, where S had 2 Al at 2.26 Å and 2 Ag at 2.57 Å. At a charge of 0, with one unpaired electron and 50% of the atoms' spin on one Al, one Ag and one S, it has 1 Al at 2.17 Å and 1 Ag at 2.86 Å, where S had 2 Al at 2.26 Å and 2 Ag at 2.57 Å, and one Al atom has moved 1.2 Å away from the defect's site. At a charge of −1, it has 1 Al at 2.17 Å, where S had 2 Al at 2.26 Å and 2 Ag at 2.57 Å, and one Al atom has moved 1.1 Å away from the defect's site.", "At a charge of 0 the defect can capture a hole from the valence-band top, which frees 2.99 eV. The atoms then move, by 8.3 amu^½ Å in mass-weighted distance, and give 0.87 eV to phonons, so the emission peaks at 2.12 eV. By the forces that set off that motion, the phonons' mean energy is 22 meV, and so the Huang–Rhys factor is 39. That makes the band 0.33 eV wide at half its height in the cold, and 0.52 eV at 300 K. The two states' parabolas cross 1.3 eV up, which is the classical barrier to capture without light. Any error in HSE06's gap passes into these energies. Stiff modes rule the phonons' mean energy, so the Huang–Rhys factor is a lower bound. In our tests in GaN, this method's emission peaks were 0.15 to 0.9 eV too low.", "Cl₂ is taken as no richer than at 1000 K and 1 bar, and all else is at 0 K. With the Fermi level less than 0.61 eV above the valence-band top its energy is below zero, so it would form until it had pushed the Fermi level back.", "The charge 0 is stable by only 0.02 eV, which is within this method's error, so it may not be stable at all. Only the nearest neighbours are listed, so longer bonds may be left out. HSE06 often makes so wide a gap too narrow, by a few tenths of an eV or, in the widest, by over 2 eV, so levels may lie further from one edge or both than is given, and one just inside the true gap may be missed. The edges' error also passes into the formation energies of charged states, and of those with a shallow or localised carrier."]}, "run_times": {"this_property": ["Our DFT code, r²SCAN single point (8 atoms, 75 k-points): 3 s on 4 vCPUs (AMD EPYC).", "Our DFT code, HSE06 single point with band energies (8 atoms, 75 k-points, bands at 2 k-points): 19 s on 16 vCPUs (AMD EPYC).", "Our DFT code, r²SCAN single point with band energies (8 atoms, 5×5×5 k-mesh, bands at 4 k-points): 4 s on 4 vCPUs (AMD EPYC).", "Our DFT code, r²SCAN DFPT Γ-point phonons, permittivity and Born charges with their ground state (8 atoms, 5×5×5 k-mesh, 5×5×5 k-mesh for the density and further k-points of its own for the field's response): 40 s on 16 vCPUs (Intel Xeon).", "pydefect, finite-size charge corrections, 13 runs: 1 to 3 s each on 4 vCPUs (AMD EPYC), summing to 28 s.", "Its runs, timed or not, include those on the perfect crystal, and any on an element, but not those behind its hull of competing phases."]}}